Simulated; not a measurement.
{"formula": "RbOsOBr4", "space_group": "C2/m", "property": "relaxed structure and formation energy", "method": {"name": "r²SCAN+rVV10", "program": "dft", "known_error": "On layered crystals in our tests, it missed measured formation enthalpies by 0.08 eV per atom and volumes by 1.9% on average. Its competing phases and elements may have used any of our builds. Put on one zero, their energies agreed within 0.13 meV per atom in nine of ten, but about one magnetic run in fifty ended in another state."}, "notes": ["A learned potential took the relaxation's first steps, and DFT finished it. No distortion of lower symmetry was looked for, except any that an order of spins or orbitals brings, so the crystal may be unstable against one.", "The hull is built from a list of measured and predicted phases of these elements, in the same method. Most of those were relaxed by a learned potential and then loosely by DFT, which in a few left the potential's cell as it was.", "In our tests the cohesive energies of 22 transition metals missed by 0.4 eV per atom on average, and a compound carries its elements' errors in proportion.", "A label such as Br1 counts that element's sites, in the structure's order.", "The formation energy is relative to bcc Rb, hcp Os, O₂ molecules and solid Br₂.", "Our list of phases has no other structure of this formula, so none was compared.", "Its gap is called direct or indirect in the zone of the magnetic cell, which is twice as large as the crystal's primitive cell and folds its bands.", "Without a U, the gap in r²SCAN+rVV10 of a compound with moments on an open d shell can be several times too narrow.", "The calculation leaves out spin–orbit coupling, which is strong on Os, and can change or remove the moments, and with them the order and any gap.", "r²SCAN+rVV10 can choose the wrong magnetic order, or give one to a crystal that really has none."], "structure": {"cell": {"a": 12.967, "b": 3.764, "c": 7.9, "beta": 108.75}, "sites": [["Rb", "2a", 0, 0, 0], ["Os", "2d", 0, 0.5, 0.5], ["O", "2c", 0, 0, 0.5], ["Br", "4i", 0.3507, 0, 0.2031], ["Br", "4i", 0.3588, 0, 0.6507]], "relaxed_in": "r²SCAN+rVV10", "before_relaxation": {"source": "a calculated one from the Open Quantum Materials Database", "space_group": "C2/m", "cell": {"a": 14.224, "b": 3.732, "c": 8.187, "beta": 108.69}, "sites": [["Rb", "2a", 0, 0, 0], ["Os", "2d", 0, 0.5, 0.5], ["O", "2c", 0, 0, 0.5], ["Br", "4i", 0.3646, 0, 0.2085], ["Br", "4i", 0.3675, 0, 0.6424]]}}, "values": {"formation_energy_eV_per_atom": -0.917, "energy_above_hull_meV_per_atom": 30, "cohesive_energy_eV_per_atom": 3.52, "band_gap_eV": 0.09, "gap_is_direct": false, "least_direct_gap_eV": 0.22, "density_g_per_cm3": 5.56, "volume_Å3_per_atom": 26.08, "magnetic_order": "antiferromagnetic", "kind_of_order_is_decided_in_this_method": true, "net_moment_μB_per_formula_unit": 0.0, "dimensions_of_bonding": 2, "is_polar": false, "nearest_neighbours_Å": {"Os–O": 1.88, "Os–Br": 2.48, "Rb–Br": 3.36}, "neighbours": {"Rb": "8 Br (4 at 3.36 and 4 at 3.44 Å) [RbBr₈ cube]", "Os": "2 O at 1.88 Å (180° apart) and 4 Br (2 at 2.48 and 2 at 2.52 Å) [OsO₂Br₄ octahedron]", "O": "2 Os at 1.88 Å (180° apart)", "Br1": "1 Os at 2.52 Å and 2 Rb at 3.44 Å", "Br2": "1 Os at 2.48 Å and 2 Rb at 3.36 Å"}, "shortest_distances_of_other_pairs_Å": {"Rb–Rb": 3.76, "Os–Os": 3.76}, "lowest_mixture_of_other_formulas": [{"formula": "Rb2OsBr6", "space_group": "Fm-3m", "share_of_atoms": 0.514, "formation_energy_eV_per_atom": -1.087, "structure_is_by_analogy": true}, {"formula": "OsOBr3", "space_group": "P4_2/mnm", "share_of_atoms": 0.238, "formation_energy_eV_per_atom": -0.49, "structure_is_by_analogy": true}, {"formula": "Os2O5", "space_group": "C2/c", "share_of_atoms": 0.133, "formation_energy_eV_per_atom": -1.124, "structure_is_from": "OQMD"}, {"formula": "RbBr3", "space_group": "Pnma", "share_of_atoms": 0.114, "formation_energy_eV_per_atom": -1.063, "structure_is_by_analogy": true}], "energy_above_that_mixture_meV_per_atom": 30}, "notes_on_the_results": {"notes": ["Through its 2 O and 4 Br, Os shares corners with 2 Os (Os–O–Os 180°). That count leaves out Rb.", "The strongest bonds, judged by their lengths, form layers, and the shortest contact between those is Br–Br at 3.59 Å.", "The relaxed crystal is itself among the listed phases, one built by analogy with a form of RbNbOBr₄.", "Its bands and formation energy have no values with spin–orbit coupling, since the run with it ended with other moments than the run without, which may or may not be the coupling's doing. In r²SCAN+rVV10 their gaps are none with it and 0.09 eV without it, on their own k-mesh."]}, "run_times": {"relaxation_and_ground_state": ["The learned potential PET-MAD, first guess at the structure, which DFT may not use (7 atoms): 14 s on 4 vCPUs (AMD EPYC).", "r²SCAN+rVV10 single point, 5 runs (7 atoms): from 7 s (144 k-points, spin-polarised, light settings) to 31 s (144 k-points, light settings) on 4 vCPUs, summing to 73 s.", "r²SCAN+rVV10 single point, 21 runs (spin-polarised, light settings): from 4 s (7 atoms, 160 k-points) to 38 s (28 atoms, 48 k-points) on 16 vCPUs (Intel Xeon), summing to 5.1 min.", "r²SCAN+rVV10 relaxation, 13 runs (spin-polarised): from 18 s (7 atoms, 225 k-points, 7 steps) to 1.9 min (14 atoms, 120 k-points, 7 steps) on 16 vCPUs, summing to 10 min.", "r²SCAN+rVV10 single point with band energies, 3 runs (14 atoms, spin-polarised): from 11 s (36 k-points, bands at 13 k-points) to 69 s (120 k-points, bands at 204 k-points) on 16 vCPUs (Intel Xeon), summing to 1.8 min.", "r²SCAN+rVV10+SOC single point with band energies, 2 runs (14 atoms, 36 k-points, bands at 13 k-points): 47 to 75 s each on 16 vCPUs (Intel Xeon).", "r²SCAN+rVV10+SOC single point with band energies (14 atoms, 36 k-points, bands at 13 k-points): 8.2 min on 16 vCPUs (Intel Xeon).", "Together these used 7.5 vCPU-hours."]}}